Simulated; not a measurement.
{"formula": "Gd6Ni2Sn", "space_group": "Immm", "property": "electric field gradients and quadrupole couplings", "method": {"name": "r²SCAN", "program": "our DFT code", "known_error": "In our tests on 74 crystals, none a known magnet or with a U, 83 quadrupole couplings lay typically 10% from the measured ones, but small ones can be far off, and in four salts with nearly degenerate d orbitals Fe's Mössbauer splittings were mostly 1.6 to 3 times too large."}, "notes": ["The gradients are for atoms at rest. Vzz is the tensor's principal value of largest size. A coupling is the size of eQVzz/h, for the isotope's tabulated quadrupole moment Q (Stone, IAEA, INDC(NDS)-0833, 2021). A site's number counts its element's sites in the structure's order.", "Spin–orbit coupling is left out, which can move the gradients at and beside Gd and Sn. In our tests it moved some heavy elements' by next to nothing, and Bi's in Bi₂Se₃ by over half.", "The gradient at Gd1, Gd2 and Gd3 is less sure than the known error says: in our tests on three metals, Gd's was 0.4 to 1.6 times the measured one.", "The gradients are those of the magnetic state, whose order, uneven filling of the orbitals or slight distortion can give a site a gradient or an asymmetry that the structure's symmetry forbids. Where it makes a site's atoms differ, the largest is given. An NQR line leaves out the hyperfine field of that order, which would split it.", "The remaining notes are on the crystal's structure and ground state.", "r²SCAN can choose the wrong magnetic order in a metal."], "caution": "Some of these results are doubtful; see the notes after them.", "structure": {"cell": {"a": 9.318, "b": 9.632, "c": 10.489}, "sites": [["Gd", "8l", 0, 0.3009, 0.2329], ["Gd", "8m", 0.1894, 0, 0.1718], ["Gd", "8n", 0.2971, 0.3132, 0], ["Ni", "4g", 0, 0.1496, 0], ["Ni", "4i", 0, 0, 0.3794], ["Sn", "2b", 0, 0.5, 0.5], ["Sn", "2d", 0.5, 0, 0.5]], "relaxed_in": "r²SCAN", "starting_structure": "a calculated one from the Open Quantum Materials Database"}, "values": {"sites": {"Gd1": {"Vzz_1e21_V_per_m2": 8.8, "asymmetry": 0.32, "Vzz_axis": "along a", "isotope": "155Gd", "quadrupole_coupling_size_MHz": 270, "highest_NQR_line_MHz": 138}, "Gd2": {"Vzz_1e21_V_per_m2": 4.67, "asymmetry": 0.53, "Vzz_axis": "along b", "isotope": "155Gd", "quadrupole_coupling_size_MHz": 143, "highest_NQR_line_MHz": 75.0}, "Gd3": {"Vzz_1e21_V_per_m2": -12.5, "asymmetry": 0.39, "Vzz_axis": "towards a neighbouring Ni", "isotope": "155Gd", "quadrupole_coupling_size_MHz": 385, "highest_NQR_line_MHz": 198}, "Ni1": {"Vzz_1e21_V_per_m2": 3.31, "asymmetry": 0.67, "isotope": "61Ni", "quadrupole_coupling_size_MHz": 13.0, "highest_NQR_line_MHz": 6.95}, "Ni2": {"Vzz_1e21_V_per_m2": 4.72, "asymmetry": 0.18, "isotope": "61Ni", "quadrupole_coupling_size_MHz": 18.5, "highest_NQR_line_MHz": 9.29}, "Sn1": {"Vzz_1e21_V_per_m2": -2.39, "asymmetry": 0.17}, "Sn2": {"Vzz_1e21_V_per_m2": -7.59, "asymmetry": 0.44}}}, "ground_state": {"method": "r²SCAN", "program": "our DFT code", "energy_above_hull_meV_per_atom": 37, "magnetic_order": "antiferromagnetic"}, "notes_on_the_results": {"notes": ["The gradient at Ni1 and Ni2 is less sure than the known error says. In our repeats of gradients over 0.3 × 10²¹ V/m² that passed our other checks, our DFT code's and VASP's sizes differed by over a quarter at 17 of 48 sites of Ni and 12 of 44 of Ir, against 4% of all others.", "At Ni1, Ni2, Sn1 and Sn2, a coarser mesh of k-points may change the gradient by up to a quarter, or by 0.04 × 10²¹ V/m² where it is small."]}, "run_times": {"this_property": ["Our DFT code, r²SCAN single point with electric field gradients, 2 runs (36 atoms, spin-polarised): 1.9 min (54 k-points) and 7.2 min (120 k-points) on 16 vCPUs (AMD EPYC)."]}}